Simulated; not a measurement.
{"formula": "CaRhGe2", "space_group": "Immm", "property": "electric field gradients and quadrupole couplings", "method": {"name": "r²SCAN", "program": "dft", "known_error": "In our tests on 74 crystals, 83 quadrupole couplings of various elements lay typically 10% from the measured ones, and within 25% four times in five, though small ones can be far off."}, "notes": ["The gradients are for atoms at rest. Vzz is the tensor's principal value of largest size. A coupling is the size of eQVzz/h, for the isotope's tabulated quadrupole moment Q (Stone, IAEA, INDC(NDS)-0833, 2021). A site's number counts its element's sites in the structure's order."], "caution": "Some of these results are doubtful; see the notes after them.", "values": {"sites": {"Ca1": {"Vzz_1e21_V_per_m2": 2.11, "asymmetry": 0.82, "Vzz_axis": "along b", "isotope": "43Ca", "quadrupole_coupling_size_MHz": 2.08, "highest_NQR_line_MHz": 0.413}, "Ca2": {"Vzz_1e21_V_per_m2": 1.23, "asymmetry": 0.65, "Vzz_axis": "along c", "isotope": "43Ca", "quadrupole_coupling_size_MHz": 1.22, "highest_NQR_line_MHz": 0.249}, "Rh": {"Vzz_1e21_V_per_m2": -6.78, "asymmetry": 0.36}, "Ge1": {"Vzz_1e21_V_per_m2": -13.6, "asymmetry": 0.65, "isotope": "73Ge", "quadrupole_coupling_size_MHz": 64.6, "highest_NQR_line_MHz": 10.4}, "Ge2": {"Vzz_1e21_V_per_m2": -6.57, "asymmetry": 0.62, "isotope": "73Ge", "quadrupole_coupling_size_MHz": 31.1, "highest_NQR_line_MHz": 5.02}, "Ge3": {"Vzz_1e21_V_per_m2": 9.27, "asymmetry": 0.02, "isotope": "73Ge", "quadrupole_coupling_size_MHz": 44.0, "highest_NQR_line_MHz": 7.33}}}, "structure": {"cell": {"a": 4.404, "b": 8.857, "c": 15.8}, "sites": [["Ca", "4g", 0, 0.2446, 0], ["Ca", "4i", 0, 0, 0.206], ["Rh", "8l", 0, 0.2506, 0.3507], ["Ge", "4i", 0, 0, 0.4186], ["Ge", "4j", 0.5, 0, 0.0778], ["Ge", "8l", 0, 0.3488, 0.1955]], "relaxed_in": "r²SCAN", "starting_structure": "a calculated one, made by putting other elements into a structure from the Materials Project or the Crystallography Open Database and relaxing it with the learned potential PET-OMat"}, "ground_state": {"method": "r²SCAN", "program": "dft", "energy_above_hull_meV_per_atom": 73, "magnetic_order": "none"}, "notes_on_the_results": {"notes": ["At Rh, Ge1, Ge2 and Ge3, a coarser mesh of k-points may change the gradient by up to a quarter, or by 0.04 × 10²¹ V/m² where it is small.", "Where the asymmetry is near 1, Vzz's sign and axis say little."]}, "run_times": {"this_property": ["r²SCAN single point with electric field gradients, 2 runs (16 atoms): 17 s (288 k-points) and 33 s (640 k-points) on 16 vCPUs (Intel Xeon)."]}}